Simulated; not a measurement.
{"formula": "NiMnO2(OH)", "space_group": "Cmc2_1", "property": "Bader charges", "method": {"name": "r²SCAN+U (U = 2.4 eV on Ni and 1.7 eV on Mn), with Bader's analysis of the density", "program": "our DFT code", "known_error": "In our tests on over 100 crystals, our DFT code's and VASP's mean charges of an element differed by 0.01 e in the median, and by about 0.3 e at most, in perchlorates, where our DFT code's match a calculation with all the electrons."}, "notes": ["Sites are numbered by element in the order of the structure's list, and are given only where an element's atoms differ by 0.05 e or more.", "A Bader charge is not an oxidation state: in a salt it's usually smaller, and in an alloy it also counts how the atoms share the space.", "Our own script averages the atoms' charges, and gives any maximum of the density on a bond between two like atoms of a non-metal or metalloid to those atoms.", "The remaining notes are on the crystal's structure and ground state.", "In our tests on oxides, the gap in r²SCAN with a U missed measured ones by 0.5 eV on average, and was about as often too wide as too narrow.", "r²SCAN+U can choose the wrong magnetic order, or give one to a crystal that really has none."], "caution": "The crystal's structure or ground state is in some doubt; see the notes after the results.", "structure": {"cell": {"a": 2.866, "b": 14.623, "c": 5.281}, "sites": [["Ni", "4a", 0, 0.0015, 0], ["Mn", "4a", 0, 0.3058, 0.2631], ["O", "4a", 0, 0.1059, 0.7443], ["O", "4a", 0, 0.2735, 0.8611], ["O", "4a", 0, 0.4481, 0.7519], ["H", "4a", 0, 0.38, 0.7771]], "relaxed_in": "r²SCAN+U (U = 2.4 eV on Ni and 1.7 eV on Mn)", "starting_structure": "a calculated one from the Materials Cloud three-dimensional crystals database, as copied in the data set Massive Atomic Diversity"}, "values": {"mean_charges_e": {"Ni": 1.33, "Mn": 1.79, "O": -1.25, "H": 0.63}, "charges_of_unlike_sites_e": {"O1": -1.22, "O2": -1.24, "O3": -1.29}, "mean_basin_volumes_Å3": {"Ni": 8.6, "Mn": 8.9, "O": 12.1, "H": 1.4}}, "ground_state": {"method": "r²SCAN+U", "program": "our DFT code", "energy_above_hull_meV_per_atom": 0, "magnetic_order": "antiferromagnetic"}, "notes_on_the_results": {"notes": ["The remaining notes are on the crystal's structure and ground state.", "In its magnetic order, a distortion shifts atoms by up to 0.01 Å, which is averaged out in the structure that is given."]}, "run_times": {"this_property": ["Our DFT code, r²SCAN+U single point with Bader charges (24 atoms, 180 k-points, spin-polarised): 81 s on 16 vCPUs (AMD EPYC)."]}}